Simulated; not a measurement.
{"formula": "Ba3Cu3Sc4O12", "space_group": "I4/mcm", "property": "surface energy and band edges", "of": {"face": "(0 0 1)", "terminations": ["2 O, with CuSc4O4 at 0.16 Å beneath it as cut", "Ba3Cu2O4, with 2 O at 1.93 Å beneath it as cut"]}, "method": {"name": "r²SCAN on a slab", "program": "dft"}, "notes": ["The slab's two sides differ, so its energy and stress are their means, and any pair of numbers is in the order of the terminations.", "The slab is bare and stoichiometric. A learned potential (PET-OMat) chose its cut.", "The remaining notes are on the crystal's structure and ground state.", "r²SCAN can choose the wrong magnetic order, or give one to a crystal that really has none."], "caution": "Some of these results are doubtful; see the notes after them.", "values": {"mean_surface_energy_J_per_m2": null, "ionisation_energy_eV": null, "electron_affinity_eV": null}, "structure": {"cell": {"a": 11.912, "c": 8.38}, "sites": [["Ba", "4c", 0, 0, 0], ["Ba", "8h", 0.223, 0.723, 0], ["Cu", "4b", 0, 0.5, 0.25], ["Cu", "8h", 0.3957, 0.8957, 0], ["Sc", "16j", 0.2416, 0, 0.25], ["O", "16i", 0.1277, 0.1277, 0.25], ["O", "16k", 0.0018, 0.264, 0], ["O", "16l", 0.1155, 0.6155, 0.2695]], "relaxed_in": "r²SCAN", "starting_structure": "a calculated one from the Materials Project", "slab": {"atoms": 220, "thickness_A": 21.0, "surface_cell": {"a": 11.91, "b": 11.91, "gamma": 90.0}}}, "ground_state": {"method": "r²SCAN", "program": "dft", "energy_above_hull_meV_per_atom": 0, "magnetic_order": "ferromagnetic", "kind_of_order_is_decided_in_this_method": false}, "notes_on_the_results": {"notes": ["As cut, the slab has an electric field inside, from a polar cut or from charge that passes between its sides, and it wasn't relaxed. Another termination of this face needn't have one. Such a field tilts a slab's levels, and makes its energy depend on its thickness. So its figures are unreliable, and none is given as a value.", "The cut breaks 14.1 Ba–O (2.89 to 3.00 Å), 5.6 Sc–O (2.11 Å) and 2.8 Cu–O (1.94 Å) bonds per nm², besides 2.8 Cu–Cu (2.73 Å) and 2.1 Ba–O (3.34 Å) contacts, for the two new faces together.", "The remaining notes are on the crystal's structure and ground state.", "The magnetic order is undecided, since the lowest states are too close to rank with confidence.", "The gap depends on the order: in r²SCAN and on the same k-points, another state, with opposed spins and no net moment, has a gap that is 0.18 eV wider.", "Without a U, the gap in r²SCAN of a compound with moments on an open d shell can be several times too narrow."], "on_the_method": {"known_error": "None applies, since it gives no value."}}, "run_times": {"this_property": ["The learned potential PET-OMat, first guess at the structure, which DFT may not use (44 atoms): 12 s on 4 vCPUs (AMD EPYC).", "The learned potential PET-OMat, screening and relaxations of candidate slabs, 6 runs: from 8 s (at most 96 atoms) to 7.9 min (at most 200 atoms, 9 faces) on 16 vCPUs (AMD EPYC), summing to 16 min.", "r²SCAN single point, 28 runs (spin-polarised): from 13 s (44 atoms, 3×3×3 k-mesh) to 24 min (132 atoms, 35 k-points, cell with vacuum) on 16 vCPUs, summing to 3.2 h.", "r²SCAN single point, 3 runs (spin-polarised): from 8.7 min (44 atoms, 400 k-points) to 36 min (132 atoms, 36 k-points, cell with vacuum) on 32 vCPUs (Intel Xeon), summing to 75 min.", "r²SCAN relaxation in a fixed cell, 7 runs (spin-polarised, cell with vacuum): from 2.5 min (88 atoms, 4 k-points, 6 steps) to 38 min (132 atoms, 9 k-points, 9 steps) on 16 vCPUs (Intel Xeon), summing to 89 min.", "r²SCAN single point with band energies, 4 runs (spin-polarised): from 23 s (44 atoms, 3×3×3 k-mesh, bands at 1 k-point) to 20 min (132 atoms, 12 k-points, bands at 17 k-points, cell with vacuum) on 16 vCPUs (Intel Xeon), summing to 55 min.", "HSE06 single point with band energies (44 atoms, 3×3×3 k-mesh, bands at 1 k-point, spin-polarised): 46 s on 32 vCPUs (AMD EPYC).", "HSE06 single point, 3 runs (88 atoms, spin-polarised, cell with vacuum): from 10 min (4 k-points) to 27 min (6 k-points) on 16 vCPUs, summing to 56 min.", "Together these used 149 vCPU-hours.", "These runs were for 7 cuts of its faces together."]}}